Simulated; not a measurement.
{"formula": "Sr2CrO4", "space_group": "I4/mmm", "property": "magnetic ordering temperature, exchange couplings and magnons", "method": {"name": "r²SCAN linear response, with a classical Monte Carlo", "program": "The DFT code and UppASD 6.0.2", "known_error": "On insulators it came within a fifth of the measured ordering temperature for 10 of 16 in our first test, but within a quarter for only 3 of 11 in a second, where it gave 0.5 to 5 times the measured one."}, "notes": ["The spins are turned slightly, with all the electrons free to relax, and the energy is mapped on E = −Σ J e·e over pairs of unit vectors, so a positive J favours parallel spins.", "The response is on a k-mesh of 162 points, with 152 empty bands and a smearing of 0.05 eV.", "The response leaves out the U with which the crystal was relaxed.", "The Curie–Weiss temperature is much rougher than an ordering temperature, and can have the wrong sign where couplings compete.", "A coupling's neighbours are the number of such pairs that an atom of its first site has, on average.", "With the same couplings, quantum spins S would have mean-field and Curie–Weiss temperatures (S + 1)/S times as large as these classical ones.", "For Cr, Mn, Fe and Ni, r²SCAN's couplings are about 1.1 to 1.7 times too strong (judging by Alaei et al., arXiv:2504.15764). Classical spins order too low, which partly hides that in the temperature.", "The remaining notes are on the crystal's structure and ground state.", "A real form can lie above another if it is made at high pressure or temperature. DFT can also misrank two forms, as r²SCAN puts rutile above anatase, and hcp Co above bcc.", "r²SCAN+U can choose the wrong magnetic order, or give one to a crystal that really has none."], "caution": "Some of these results are doubtful; see the notes after them.", "structure": {"cell": {"a": 3.838, "c": 12.405}, "sites": [["Sr", "4e", 0, 0, 0.3574], ["Cr", "2a", 0, 0, 0], ["O", "4c", 0, 0.5, 0], ["O", "4e", 0, 0, 0.1553]], "relaxed_in": "r²SCAN+U (U = 1 eV on Cr)", "starting_structure": "a calculated one from the Materials Project"}, "values": {"neel_temperature_K": 82, "mean_field_temperature_K": 203, "curie_weiss_temperature_K": -221, "model_keeps_the_order": true, "magnon_bandwidth_meV": 55, "fastest_magnon_speed_km_per_s": 22, "mean_spins_with_what_they_induce_μB": {"Cr": 1.93}, "chief_couplings": [{"pair": "Cr–Cr", "distance_Å": 3.84, "neighbours": 4, "spins": "opposed", "J_meV": -13.8}, {"pair": "Cr–Cr", "distance_Å": 5.43, "neighbours": 2, "spins": "parallel", "J_meV": -1.1}, {"pair": "Cr–Cr", "distance_Å": 5.43, "neighbours": 2, "spins": "parallel", "J_meV": -0.2}, {"pair": "Cr–Cr", "distance_Å": 6.77, "neighbours": 4, "spins": "parallel", "J_meV": -0.13}, {"pair": "Cr–Cr", "distance_Å": 6.77, "neighbours": 4, "spins": "opposed", "J_meV": 0.08}]}, "measured": ["The measured magnetic order is antiferromagnetic, in a collinear Néel pattern, at 20 K, by resonant x-ray scattering, on a film (Zhu et al., arXiv:1906.04194, 2019).", "The measured Néel temperature is about 112 K, by magnetisation, on a polycrystal (quoted by Zhu et al., arXiv:1906.04194, 2019).", "A real order can be non-collinear, or repeat over a longer distance than any of the few arrangements that are calculated.", "Measured: Néel temperature 117 K (K2NiF4 type, powder, muon spin rotation)."], "ground_state": {"method": "r²SCAN+U", "program": "dft", "energy_above_hull_meV_per_atom": 8, "magnetic_order": "antiferromagnetic"}, "notes_on_the_results": {"notes": ["In this calculation it is an insulator.", "All of one atom's couplings add up to: Cr +51.7 meV. In such a sum each counts as positive where it favours this order. The model fades them out between 7 and 14 Å, and each sum is of the faded ones, though the chief couplings are given whole. In the model, parallel spins lie 55 meV per spin above this order, with the structure held.", "In the model this order is stable against every small turn, so no spiral, canting or other order lies lower.", "Its layers or chains are hardly coupled, or their couplings cancel, and a lone layer or chain of such spins never quite orders. So the Monte Carlo's figure is only an estimate: the temperature at which the order spreads across the finite sample that was simulated, or across one of its layers. Whether and where the real crystal orders would depend on its anisotropy and on quantum fluctuations, which are left out.", "The magnons are from linear spin-wave theory without anisotropy. The long waves' speed in the slowest direction couldn't be settled.", "The remaining notes are on the crystal's structure and ground state.", "The crystal lies 8 meV per atom above another structure of this formula, a measured one (COD 1539958) in space group Pna2_1.", "In our tests on oxides of tetravalent or pentavalent Cr, so narrow a gap in r²SCAN with a U was typically a quarter of HSE06's. So it may be several times too narrow, though the only one that we could set against measurement was too wide."]}, "run_times": {"this_property": ["r²SCAN single point (14 atoms, 96 k-points, spin-polarised, light settings): 27 s on 4 vCPUs (AMD EPYC).", "r²SCAN single point with exchange couplings (14 atoms, 162 k-points, spin-polarised): 2.9 min on 16 vCPUs (AMD EPYC).", "UppASD, classical Heisenberg Monte Carlo temperature scan with the model's ground state and spin waves (2 spins and 126 couplings per cell, supercells of some thousands of spins): 26 s on 16 vCPUs (AMD EPYC).", "Together these used 55 vCPU-minutes."]}}